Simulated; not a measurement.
{"formula": "CsMg3ZnP3", "space_group": "Pmm2", "property": "refractive index and optical absorption", "method": {"name": "r²SCAN by independent particles, moved to HSE06's gap, without excitons, local fields, phonons or spin–orbit coupling", "program": "dft", "known_error": "In our tests on 54 crystals with direct gaps over 1.2 eV, it missed the refractive index measured below the gap by 3% on average, while Abbe numbers were about a quarter too high, and absorption near the edge was often only half the measured."}, "notes": ["The onsets share the error of HSE06's gap. In our tests on 150 semiconductors to which it gave 1 to 4 eV, HSE06 missed the measured gap by 0.3 eV on average, and was up to about 1 eV too narrow in ionic ones.", "The remaining notes are on the crystal's structure and ground state.", "The gap in r²SCAN is typically 20 to 30% too narrow, by our tests."], "values": {"refractive_index_at_long_wavelengths": 2.6, "electronic_permittivity": 6.77, "refractive_index_at_589_nm": 2.92, "refractive_index_at_589_nm_by_polarisation": {"along a": 3.01, "along b": 2.88, "along c": 2.87}, "birefringence_at_long_wavelengths": 0.076, "birefringence_at_589_nm": 0.138, "abbe_number": null, "onset_of_direct_absorption_at_1_per_μm_eV": 2.17, "onset_above_band_gap_eV": 0.19, "onset_of_direct_absorption_at_10_per_μm_eV": 3.21, "direct_absorption_at_589_nm_per_μm": 0, "efficiency_of_an_ideal_solar_cell_0.5_μm_thick_by_direct_absorption_percent": 16.4}, "structure": {"cell": {"a": 4.209, "b": 4.37, "c": 10.534}, "sites": [["Cs", "1a", 0, 0, 0], ["Mg", "1b", 0, 0.5, 0.3535], ["Mg", "1c", 0.5, 0, 0.3421], ["Mg", "1c", 0.5, 0, 0.65], ["Zn", "1b", 0, 0.5, 0.6593], ["P", "1a", 0, 0, 0.501], ["P", "1d", 0.5, 0.5, 0.2252], ["P", "1d", 0.5, 0.5, 0.7709]], "relaxed_in": "r²SCAN", "starting_structure": "a calculated one from the Open Quantum Materials Database"}, "ground_state": {"method": "r²SCAN", "program": "dft", "energy_above_hull_meV_per_atom": 7, "magnetic_order": "none"}, "notes_on_the_results": {"notes": ["Every transition is moved up by 0.32 eV, which makes the least direct gap 2.11 eV, as in HSE06. The band gap in HSE06 is 1.98 eV, and without phonons nothing is absorbed between the two.", "The transition across r²SCAN's least direct gap, at Γ, is weak: its Kane energy 2|p|²/m is 0.62 eV, as a mean over polarisations (1.6 along a, 0.00 along b and 0.29 along c). Several states lie at each end, and the Kane energy is summed over those at one end. The first transition at that point whose mean Kane energy is 1 eV or more lies 1.06 eV higher.", "Some polarisation reaches 1 per μm at 2.12 eV, and at 2.31 eV all of them do, a spread of 0.19 eV. By axis, it is first reached at 2.12 eV along a, 2.31 eV along b and 2.17 eV along c.", "Up to 9 eV, the mean ε₂, smoothed by 0.1 eV, has a peak of 17 at 4.5 eV.", "The mean index rises by 0.2014 from 656 to 486 nm, for an Abbe number of 9.6, which doesn't count, since the crystal absorbs at or near those wavelengths.", "Sunlight (AM1.5G) offers 15.1 mA/cm² above the band gap of 1.98 eV, of which a film 500 nm thick on a mirror, with no reflection at its front, absorbs 10.7 by direct transitions. With only the radiative loss of a perfect absorber with that gap, a film's efficiency would be 16.4%."]}, "run_times": {"this_property": ["HSE06 single point with band energies (8 atoms, 64 k-points, bands at 2 k-points): 28 s on 16 vCPUs (Intel Xeon).", "r²SCAN single point with independent-particle optics (8 atoms, 80 k-points, 40-point k-mesh for the optics, 70 bands, k·p interpolation between the k-points): 62 s on 4 vCPUs (Intel Xeon).", "r²SCAN single point with independent-particle optics (8 atoms, 80 k-points, 1 k-point for the optics, 15 empty bands): 19 s on 4 vCPUs (Intel Xeon).", "Together these used 13 vCPU-minutes."]}}